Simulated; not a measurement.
{"formula": "K3Nb2AsSe11", "space_group": "Cc", "property": "relaxed structure and ground state", "method": {"name": "r²SCAN+D4", "program": "dft", "in_general": "The crystal is relaxed with density functional theory in a plane-wave PAW code, using r²SCAN+D4, with spin. That is r²SCAN, a meta-GGA functional, with the D4 correction for dispersion forces. DFT starts from a learned potential's guess (PET-MAD or PET-OMat) where that lies near the starting structure, and from the starting structure too where the guess goes far. A few collinear magnetic orders are tried wherever a moment survives, and the relaxation keeps the starting symmetry unless such an order lowers it. All this is at 0 K, for perfectly ordered crystals, without zero-point energy, spin–orbit coupling or a Hubbard U. D4 adds an attraction between pairs of atoms, whose strength goes by their elements, their numbers of neighbours and their estimated charges, and a term for triples. For many elements the pairs' strength can change abruptly with the number of neighbours, which put steps of up to 40 meV per atom in the energies of their measured crystals as we scaled the cells. Such steps turned up with Be, Na, Mg, K, Ca, Cr, Mn, Fe, Co, Ni, Rb, Sr, Tc, Ru, Pd, In, Sn, Cs, Ba, Eu, Re, Os, Tl and Pb, though seldom with some of them. Smaller ones, of up to about 7 meV per atom, also turned up with some of the other elements, most often Mo and W."}, "notes": ["The dispersion term of r²SCAN+D4 can change abruptly with an atom's number of neighbours. As we scaled measured crystals' cells, this put steps of up to 12 meV per atom in the energies of some with K. We didn't check this crystal or its elements' references for such a step. One could make its cell and energy wrong."], "structure": {"cell": {"a": 14.986, "b": 12.967, "c": 9.982, "beta": 100.55}, "sites": [["K", "4a", 0, 0.0685, 0], ["K", "4a", 0.1176, 0.419, 0.7534], ["K", "4a", 0.2455, 0.0754, 0.6646], ["Nb", "4a", 0.1994, 0.2267, 0.2722], ["Nb", "4a", 0.3856, 0.2926, 0.0879], ["As", "4a", 0.4618, 0.1498, 0.8187], ["Se", "4a", 0.0387, 0.1703, 0.6733], ["Se", "4a", 0.0889, 0.31, 0.0713], ["Se", "4a", 0.1181, 0.3495, 0.4258], ["Se", "4a", 0.1278, 0.0759, 0.3307], ["Se", "4a", 0.2039, 0.2015, 0.0128], ["Se", "4a", 0.3003, 0.4642, 0.0253], ["Se", "4a", 0.3086, 0.406, 0.2496], ["Se", "4a", 0.3322, 0.2476, 0.4823], ["Se", "4a", 0.369, 0.1564, 0.2945], ["Se", "4a", 0.3939, 0.3154, 0.8276], ["Se", "4a", 0.397, 0.0928, 0.0126]], "relaxed_in": "r²SCAN+D4", "starting_structure": "a measured one from the Crystallography Open Database", "before_relaxation": {"space_group": "Cc", "cell": {"a": 14.944, "b": 12.916, "c": 9.945, "beta": 100.48}, "sites": [["K", "4a", 0, 0.0692, 0], ["K", "4a", 0.1208, 0.4221, 0.7505], ["K", "4a", 0.2489, 0.078, 0.6702], ["Nb", "4a", 0.2021, 0.2239, 0.2709], ["Nb", "4a", 0.3884, 0.2899, 0.0876], ["As", "4a", 0.4673, 0.15, 0.8173], ["Se", "4a", 0.0402, 0.171, 0.6713], ["Se", "4a", 0.091, 0.3084, 0.0701], ["Se", "4a", 0.1225, 0.3463, 0.427], ["Se", "4a", 0.1291, 0.0753, 0.3299], ["Se", "4a", 0.2063, 0.2005, 0.0109], ["Se", "4a", 0.3021, 0.4624, 0.0239], ["Se", "4a", 0.3104, 0.4042, 0.2477], ["Se", "4a", 0.3349, 0.2446, 0.4818], ["Se", "4a", 0.3718, 0.1534, 0.2936], ["Se", "4a", 0.3966, 0.3143, 0.8261], ["Se", "4a", 0.4023, 0.0913, 0.0114]]}}, "values": {"volume_Å3_per_atom": 28.04, "density_g_per_cm3": 4.34, "formation_energy_eV_per_atom": -0.853, "band_gap_eV": 1.46, "least_direct_gap_eV": 1.52, "magnetic_order": "none"}, "measured": ["Measured at an unlisted temperature: a = 14.944 Å, b = 12.916 Å, c = 9.945 Å and β = 100.48° (Do and Kanatzidis, Journal of Alloys and Compounds 381, 41, 2004; COD 1536467). The relaxed volume is 1.0% larger. In the measured cell, the relaxed fractional coordinates put every atom within 0.07 Å of its measured place."], "notes_on_the_results": {"notes": ["Relaxed K₃Nb₂AsSe₁₁: space group Cc, 34 atoms in the primitive cell, 28.04 Å³ per atom, 4.34 g/cm³", "Neighbours: K1 has 10 Se at 3.34 to 3.91 Å [1 more Se at 4.17 Å]. K2 has 10 Se at 3.39 to 3.95 Å and 1 As at 3.92 Å [1 more Se at 4.15 Å]. K3 has 10 Se at 3.28 to 3.99 Å and 1 As at 3.46 Å [2 more Se at 4.50 to 4.55 Å]. Nb1 has 7 Se at 2.36 to 2.88 Å [distorted NbSe₇ pentagonal bipyramid]. Nb2 has 7 Se at 2.35 to 2.94 Å [distorted NbSe₇ pentagonal bipyramid]. As has 3 Se (1 at 2.38, 1 at 2.39 and 1 at 2.43 Å) and 2 K at 3.46 and 3.92 Å. Se1 and Se4 have 1 Nb at 2.35 to 2.36 Å and 4 K at 3.28 to 3.66 Å. Se2 has 1 Se at 2.38 Å, 1 Nb at 2.59 Å (Se–Se–Nb 64°) and 3 K (1 at 3.43, 1 at 3.57 and 1 at 3.94 Å). Se3 has 1 As at 2.39 Å, 1 Nb at 2.66 Å (As–Se–Nb 105°) and 2 K at 3.39 and 3.46 Å. Se5 has 1 Se at 2.38 Å, 2 Nb at 2.62 and 2.94 Å and 4 K at 3.49 to 3.99 Å. Se6 and Se8 have 1 Se at 2.34 to 2.37 Å, 1 Nb at 2.59 to 2.63 Å (Se–Se–Nb 64°) and 2 K at 3.29 to 3.53 Å. Se7 and Se9 have 1 Se at 2.34 to 2.37 Å, 2 Nb at 2.60 to 2.88 Å and 2 K at 3.46 to 3.95 Å. Se10 has 1 As at 2.38 Å, 1 Nb at 2.64 Å (As–Se–Nb 92°) and 2 K at 3.91 and 3.99 Å. Se11 has 1 As at 2.43 Å, 1 Nb at 2.71 Å (As–Se–Nb 89°) and 3 K (1 at 3.67, 1 at 3.72 and 1 at 3.79 Å). The shortest Nb–Nb distance is 3.71 Å.", "Formation energy: −0.853 eV per atom, from bcc K (space group Im-3m), bcc Nb (space group Im-3m), grey As (space group R-3m) and trigonal Se (space group P3_121).", "Magnetism: no moments survive from a start with parallel spins.", "Band gap (r²SCAN+D4): 1.46 eV, indirect, from a point near k = (0, 0.65, 0) to a point near k = (0.85, 0, −0.54). The least direct gap is 1.52 eV, at a point near k = (0.76, 0.08, −0.59). Here k is in the reciprocal axes of the conventional cell."]}, "run_times": {"this_calculation": ["The learned potential PET-MAD, first guess at the structure, which DFT may not use (34 atoms): 11 s on 4 vCPUs (AMD EPYC).", "r²SCAN+D4 single point, 2 runs (34 atoms): 62 s (45 k-points) and 69 s (12 k-points, spin-polarised) on 16 vCPUs (Intel Xeon).", "r²SCAN+D4 relaxation (34 atoms, 12 k-points, 9 steps): 41 s on 16 vCPUs (AMD EPYC).", "r²SCAN+D4 single point with band energies, 3 runs (34 atoms, 12 k-points): from 99 s (bands at 39 k-points) to 2.2 min (bands at 50 k-points) on 16 vCPUs (Intel Xeon), summing to 6.0 min.", "Together these used 2.4 vCPU-hours."]}}